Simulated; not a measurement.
{"formula": "AuInGa2", "space_group": "P2_1/m", "property": "plasma frequency and Fermi velocity", "method": {"name": "r²SCAN", "program": "The DFT code and BoltzTraP2 26.3.1", "known_error": "In our tests on 28 metals, its plasma frequencies missed the measured ones by 13% in the median and were mostly too high, most of all in the magnets Fe and FeSn, at 1.7 and 2.6 times the measured."}, "notes": ["BoltzTraP2 interpolated the bands from 999 irreducible k-points. The sums over the Fermi surface are at 300 K, without spin–orbit coupling. The plasma frequency is Drude's, unscreened. All electrons are taken to have one mean free path λ, which isn't calculated. Correlations that make electrons heavier are left out."], "values": {"plasma_frequency_eV": 6.88, "rms_fermi_velocity_1e5_m_per_s": 10.5, "resistivity_times_mean_free_path_1e-16_ohm_m2": 11.5, "lowest_plasma_frequency_eV": 5.77, "highest_plasma_frequency_eV": 7.68, "resistivity_times_mean_free_path_along_best_axis_1e-16_ohm_m2": 9.62, "resistivity_times_mean_free_path_along_worst_axis_1e-16_ohm_m2": 15.3}, "structure": {"cell": {"a": 4.099, "b": 8.191, "c": 4.859, "beta": 102.7}, "sites": [["Au", "2e", 0.2757, 0.25, 0.4746], ["In", "2e", 0.9153, 0.25, 0.9024], ["Ga", "4f", 0.3494, 0.5371, 0.731]], "relaxed_in": "r²SCAN", "starting_structure": "a calculated one from the Alexandria database"}, "ground_state": {"method": "r²SCAN", "program": "dft", "energy_above_hull_meV_per_atom": 109, "magnetic_order": "none"}, "notes_on_the_results": {"notes": ["The plasma frequency is 7.68 eV at 21° from the normal to the bc plane, 7.06 along b and 5.77 at 14° from [10−1], with a root mean square of 6.88. On their own k-mesh, these sums have 0.33 states per eV and atom at the Fermi level.", "The resistivity times λ is 9.62 × 10⁻¹⁶ Ω m² at 22° from the normal to the bc plane, 11.0 along b and 15.3 at 13° from [10−1], with a harmonic mean of 11.5."]}, "run_times": {"this_property": ["r²SCAN single point with band energies, 5 runs (8 atoms, 280 k-points): from 12 s (bands at 145 k-points) to 28 s (bands at 320 k-points) on 16 vCPUs (AMD EPYC), summing to 88 s.", "BoltzTraP2, band interpolation and Boltzmann transport, 3 runs (8 atoms): from 11 s (5 bands, 145 irreducible k-points) to 13 s (6 bands, 999 irreducible k-points) on 4 vCPUs (AMD EPYC), summing to 36 s.", "Together these used 26 vCPU-minutes."]}}